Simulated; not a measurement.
{"formula": "Ba2Eu2BiAsO", "space_group": "I4mm", "property": "Mössbauer parameters", "of": {"nucleus": "151Eu"}, "method": {"name": "r²SCAN+rVV10", "program": "dft", "known_error": "In our tests its isomer shifts missed 26 measured ones by 1.3 mm/s on average, of a range of 14."}, "notes": ["The parameters are for atoms at rest. Velocities are for the γ ray of 21.54 keV. The coupling is eQVzz, for the ground level's tabulated quadrupole moment Q of +903 mb (Stone, IAEA, INDC(NDS)-0833, 2021).", "The isomer shift is against EuF₃, from the density at the nucleus by a straight line that is fitted to the measured shifts of 26 sites. It spreads the shifts of Eu(II) about half as widely again as they are measured. For Eu(III) it has held only in oxides and a fluoride. Beside Cl and Br, r²SCAN left that ion partly divalent, and its shift 4 mm/s too low. We haven't compared this nucleus's calculated couplings with measured ones.", "Spin–orbit coupling is left out, which can move the gradients at and beside Eu and Bi. In our tests it moved some heavy elements' by next to nothing, and Bi's in Bi₂Se₃ by over half.", "The gradients are those of the magnetic state, whose order, uneven filling of the orbitals or slight distortion can give a site a gradient or an asymmetry that the structure's symmetry forbids.", "In a metal, Eu that is really trivalent or of intermediate valence can come out too nearly divalent, with a shift that is several mm/s too low.", "The remaining notes are on the crystal's structure and ground state.", "r²SCAN can make the volume of a compound of divalent Eu 5% too small."], "caution": "The crystal's structure or ground state is in some doubt; see the notes after the results.", "structure": {"cell": {"a": 4.92, "c": 17.592}, "sites": [["Ba", "2a", 0, 0, 0], ["Ba", "2a", 0, 0, 0.3428], ["Eu", "4b", 0, 0.5, 0.1594], ["Bi", "2a", 0, 0, 0.7957], ["As", "2a", 0, 0, 0.54], ["O", "2a", 0, 0, 0.1553]], "relaxed_in": "r²SCAN+rVV10", "starting_structure": "a calculated one from the Open Quantum Materials Database"}, "values": {"sites": {"Eu": {"isomer_shift_mm_per_s": -9.1, "quadrupole_coupling_mm_per_s": -27.39, "Vzz_1e21_V_per_m2": -21.8, "asymmetry": 0.01, "Vzz_axis": "at right angles to c (towards a neighbouring O)"}}}, "ground_state": {"method": "r²SCAN+rVV10", "program": "dft", "energy_above_hull_meV_per_atom": 9, "magnetic_order": "ferromagnetic", "kind_of_order_is_decided_in_this_method": false}, "notes_on_the_results": {"notes": ["No hyperfine field is given, since in our tests at Eu and Gd its contact part was 3 to 8 times the whole measured field.", "The remaining notes are on the crystal's structure and ground state.", "The magnetic order is undecided, since the lowest states are too close to rank with confidence.", "r²SCAN puts europium's filled 4f states too high, which often closes a gap, and then makes its magnetic order unreliable. In that functional the crystal's electrons nearly fill whole bands, so the real one may well be a semiconductor.", "Spin–orbit coupling takes the ground state's density of states at the Fermi level from 0.11 to 0.76 per eV per atom. So large a change may come from a sharp peak, and is then unreliable.", "r²SCAN+rVV10 can choose the wrong magnetic order in a metal."]}, "run_times": {"this_property": ["r²SCAN+rVV10 single point with electric field gradients, 2 runs (7 atoms, spin-polarised): 73 s (1,944 k-points) and 80 s (972 k-points) on 16 vCPUs."]}}